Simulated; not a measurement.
{"reaction": "MoF4Cl → MoF3Cl + F", "what": "Loss of F from chlorotetrafluoromolybdenum as a radical, in the gas", "about": "Each species is calculated as one uncharged molecule in vacuum, in its lowest form found, whatever its form in a real solid, liquid or vapour. Molecules are chosen to fill series, and some have never been made.", "series": ["Loss of X from MoClX4 as a radical, in the gas", "Loss of F from MoF4Z as a radical, in the gas", "Loss of F from MoFₙCl₅₋ₙ as a radical, in the gas"], "method": {"program": "The DFT code, in Gaussian basis sets, with all electrons and scalar relativity (X2C).", "structures": "Shapes, conformers and spins were searched with the learned potential OrbMol-v2. The lowest few of each spin were then relaxed in PBE0-D3(BJ), which also gave the harmonic vibrations. That used x2c-TZVPPall on C and H, and the energies' basis on other atoms.", "energies": "Single points on those structures, each with a search for lower electronic states, in x2c-TZVPPall (quadruple zeta from K on) with added diffuse functions, and with no counterpoise correction. Open shells are unrestricted, and so is a singlet where that lowers it. Each species has the spin that is lowest in ωB97M-V, which is the main method. ωB97M(2) is a double hybrid. Its second-order term can fail badly for a partly filled d shell, above all in the first row.", "CCSD(T)": "On restricted Hartree–Fock orbitals, in x2c-TZVPPall, plus MP2's change on going to x2c-QZVPPall with added diffuse functions. Hf to Hg instead have cc-pwCVTZ-PP and cc-pwCVQZ-PP, with core potentials. The valence is correlated, with any shells just under it, and the rest is frozen. It isn't extrapolated to a complete basis.", "thermal_terms": "An ideal gas at 1 bar, of rigid rotors with PBE0-D3(BJ)'s unscaled harmonic vibrations. The entropy of modes under about 100 cm⁻¹ is damped by Grimme's formula. Only one conformer counts, so entropies and free energies of floppy molecules are rough. All the methods share these terms, and the spin–orbit shift.", "charges_and_bond_orders": "Intrinsic charges and spin populations come from the DFT code's own form of intrinsic atomic orbitals, and bond orders are Wiberg–Mayer indices in similar orbitals.", "spin_orbit_coupling": "Its shift is that of self-consistent two-component PBE0, in a triple-zeta basis with spin–orbit core potentials on heavy atoms. A light degenerate radical has its first-order lowering instead, and a free F, Cl or Br atom has its hydride's shift plus that lowering (an atom's from the DFT code's built-in PBE atom)."}, "check_against_measurements": "On 30 measured transition metals' bond enthalpies (nearly all to F, Cl or methyl, and none of them to Zr or Hf), ωB97M-V is off by a mean of 18 kJ/mol (4.8%), and passes the marks that were set beforehand. Its changes between like molecules are 23% off, and 47 of the 49 clear ones have the right sign. The other methods' mean errors are PBE0-D3(BJ) 3.7%, r²SCAN-D4 6.2%, ωB97M(2) 5.3%, CCSD(T) 3.8% on 25. CCSD(T)'s leaves out 1 case with a free Cu atom or opposed spins, withheld by a rule made after this check showed that such values can be far off.", "check_of_the_search": "Of 139 random reactions that were searched again, with 2.5 times the effort and other random starts, 0 of 263 species and 2 of 32 saddles came out over 4 kJ/mol lower. The largest fall in a barrier was 41 kJ/mol (13%). The reaction enthalpies moved by a mean of 0.1 kJ/mol (0.04%). That leaves out 1 whose repeat hadn't ended.", "products_less_reactants": {"enthalpy_at_298_K_kJ_per_mol": {"ωB97M-V": 371.1, "PBE0-D3(BJ)": 368.8, "r²SCAN-D4": 408.4, "ωB97M(2)": 382.7, "CCSD(T)": 372.0}, "agreement": "The 5 values agree on its sign. They span 40 kJ/mol, or 11% of ωB97M-V's.", "its_parts_kJ_per_mol": {"ωB97M-V electronic energy": 376.8, "spin–orbit shift": -1.5, "PBE0-D3(BJ) zero-point energy": -8.8, "heating to 298 K": 4.7}, "PBE0-D3(BJ)_entropy_at_298_K_J_per_mol_K": 148, "ωB97M-V_Gibbs_energy_at_1_bar_kJ_per_mol": {"298 K": 327, "500 K": 297, "700 K": 268}, "D3(BJ)_dispersion's_part_of_PBE0's_value_kJ_per_mol": 2.8}, "the_broken_bond_in_PBE0-D3(BJ)": {"ligand": "F", "distances_Å": {"Mo–F": 1.867}, "bond_order": 0.75, "relaxed_force_constant_N_per_m": 422, "ligand's_intrinsic_charge_e": -0.48, "ligand's_Bader_charge_e": -0.62, "electronic_energy_to_part_the_unrelaxed_fragments_kJ_per_mol": 440, "their_relaxation_afterwards_kJ_per_mol": {"the rest": -66, "the ligand": 0}}, "ceilings_on_the_rate": {"method": "A rough ceiling, as no path was searched: the equilibrium constant, times the rate at which the two products would rejoin if every collision of hard spheres 5 Å across did so, and at most kT/h. A barrier to rejoining, a change of spin or the need to line up makes the real rate lower, perhaps by powers of ten. It's the forward rate alone, in the high-pressure limit, so a small molecule at a reactor's pressure can be far slower, and a surface far faster. The rates aren't checked against measurements, and an error of 10 kJ/mol changes one 8-fold at 300 °C. The methods share their entropies, whose error can be tenfold too, and isn't in the spread.", "200 °C": {"log10_of_the_rate_per_s": {"ωB97M-V": -23.3, "PBE0-D3(BJ)": -23.0, "r²SCAN-D4": -27.4, "ωB97M(2)": -24.6, "CCSD(T)": -23.4}, "spread_across_methods_in_powers_of_ten": 4.4, "in_ωB97M-V": {"set_by": "the products' parting", "ΔH_kJ_per_mol": 372, "log10_of_the_prefactor_of_exp(−ΔH/RT)_per_s": 17.8}}, "300 °C": {"log10_of_the_rate_per_s": {"ωB97M-V": -16.2, "PBE0-D3(BJ)": -16.0, "r²SCAN-D4": -19.6, "ωB97M(2)": -17.2, "CCSD(T)": -16.3}, "spread_across_methods_in_powers_of_ten": 3.6, "in_ωB97M-V": {"set_by": "the products' parting", "ΔH_kJ_per_mol": 372, "log10_of_the_prefactor_of_exp(−ΔH/RT)_per_s": 17.7}}, "400 °C": {"log10_of_the_rate_per_s": {"ωB97M-V": -11.2, "PBE0-D3(BJ)": -11.0, "r²SCAN-D4": -14.1, "ωB97M(2)": -12.1, "CCSD(T)": -11.3}, "spread_across_methods_in_powers_of_ten": 3.1, "in_ωB97M-V": {"set_by": "the products' parting", "ΔH_kJ_per_mol": 372, "log10_of_the_prefactor_of_exp(−ΔH/RT)_per_s": 17.6}}}, "species": [{"species": "MoF4Cl", "name": "chlorotetrafluoromolybdenum", "formula": "ClF4Mo", "spin": "doublet", "⟨S²⟩_in_ωB97M-V": 0.753, "starts_relaxed": {"by the learned potential": 16, "by DFT, until clearly higher": 6}, "in_PBE0-D3(BJ)": {"bonds_to_the_centre": [{"ligand": "F", "count": 2, "distances_Å": {"Mo–F": 1.797}, "bond_order": 0.88, "relaxed_force_constant_N_per_m": 490, "ligand's_intrinsic_charge_e": -0.38}, {"ligand": "F", "count": 2, "distances_Å": {"Mo–F": 1.867}, "bond_order": 0.75, "relaxed_force_constant_N_per_m": 422, "ligand's_intrinsic_charge_e": -0.48}, {"ligand": "Cl", "count": 1, "distances_Å": {"Mo–Cl": 2.213}, "bond_order": 1.07, "relaxed_force_constant_N_per_m": 299, "ligand's_intrinsic_charge_e": -0.22}], "angles_degrees": {"Cl–Mo–F": [91, 92, 114], "F–Mo–F": [89, 90, 132, 177]}, "centre's_charge_e": {"intrinsic": 1.95, "Bader": 2.73}, "centre's_intrinsic_spin_population": 0.84, "dipole_moment_D": 0.16, "highest_filled_level_eV": -7.96, "orbital_gap_eV": 3.33, "zero_point_energy_kJ_per_mol": 27.7, "entropy_at_298_K_J_per_mol_K": 368, "strongest_harmonic_infrared_bands_[cm⁻¹,km/mol]": [[172, 21], [269, 10], [456, 60], [692, 315], [740, 334]], "atoms_Å": "Mo 0.000 0.000 0.000; F -1.321 -0.732 -0.973; F 1.249 -0.847 -1.098; F 0.916 1.537 -0.171; F -1.278 0.894 1.025; Cl 0.617 -1.218 1.742"}}, {"species": "MoF3Cl", "name": "chlorotrifluoromolybdenum", "formula": "ClF3Mo", "spin": "triplet", "⟨S²⟩_in_ωB97M-V": 2.006, "spins_tried": ["singlet", "triplet"], "electronic_energies_of_other_low_spins_over_this_one_kJ_per_mol": {"broken-symmetry singlet (a mixture of spins, with ⟨S²⟩ = 1.00 in ωB97M-V)": {"ωB97M-V": 34.1, "PBE0-D3(BJ)": 37.9, "r²SCAN-D4": 42.8, "ωB97M(2)": 35.5}}, "starts_relaxed": {"by the learned potential": 22, "by DFT, until clearly higher": 11}, "in_PBE0-D3(BJ)": {"bonds_to_the_centre": [{"ligand": "F", "count": 3, "distances_Å": {"Mo–F": 1.841}, "bond_order": 0.82, "relaxed_force_constant_N_per_m": 451, "ligand's_intrinsic_charge_e": -0.47}, {"ligand": "Cl", "count": 1, "distances_Å": {"Mo–Cl": 2.244}, "bond_order": 1.0, "relaxed_force_constant_N_per_m": 276, "ligand's_intrinsic_charge_e": -0.32}], "angles_degrees": {"Cl–Mo–F": [104, 105], "F–Mo–F": [114]}, "centre's_charge_e": {"intrinsic": 1.73, "Bader": 2.33}, "centre's_intrinsic_spin_population": 1.72, "dipole_moment_D": 0.75, "highest_filled_level_eV": -7.45, "orbital_gap_eV": 4.4, "zero_point_energy_kJ_per_mol": 19.0, "entropy_at_298_K_J_per_mol_K": 358, "strongest_harmonic_infrared_bands_[cm⁻¹,km/mol]": [[104, 11], [130, 27], [158, 19], [426, 67], [698, 444]], "atoms_Å": "Mo 0.000 0.000 0.000; F -0.174 -1.213 -1.374; F -1.550 0.914 0.391; F 0.867 -0.665 1.481; Cl 1.389 1.568 -0.803"}}, {"species": "F", "name": "fluorine atom", "formula": "F", "smiles": "[F]", "spin": "doublet", "⟨S²⟩_in_ωB97M-V": 0.752}], "run_times": ["search over shapes, conformers and spins, with the learned potential OrbMol-v2, 2 runs (5 to 6 atoms): 20 to 21 s each on 4 vCPUs (AMD EPYC).", "PBE0-D3(BJ) relaxations and vibrations, in the DFT code, 3 runs (1 to 6 atoms): 4 to 1,877 s each on 4 vCPUs (AMD EPYC).", "single points in four functionals, with PBE0's charges and bond orders, in the DFT code, 4 runs (1 to 6 atoms): 3 to 135 s each on 4 vCPUs (AMD EPYC).", "PBE0 single points without and with spin–orbit coupling, in the DFT code, 3 runs (2 to 6 atoms): 3 to 48 s each on 4 vCPUs (AMD EPYC).", "CCSD(T) in a triple-zeta basis, and MP2 in a quadruple-zeta one, in the DFT code, 2 runs (5 to 6 atoms): 186 to 562 s each on 8 vCPUs (AMD EPYC).", "CCSD(T) in a triple-zeta basis, and MP2 in a quadruple-zeta one, in the DFT code (1 atoms): 4 s on 4 vCPUs (AMD EPYC).", "PBE0-D3(BJ) single points of the two unrelaxed fragments, in the DFT code (5 atoms): 9 s on 4 vCPUs (AMD EPYC)."]}